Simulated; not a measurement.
{"title": "Co-reactant's ligand exchange, on hydroxylated monoclinic ZrO₂(-111), with 4.5 bridging OH per nm²: first Zr(NMe₂)₄ binds at O–H and loses NMe₂ as HNMe₂; and in this step H₂O replaces the grafted group's NMe₂ with OH, releasing HNMe₂", "sort": "co-reactant's ligand exchange", "process": "Steps of this sort occur in a co-reactant's half-cycle of atomic layer deposition. These molecules and this surface are one of many combinations that were calculated for comparison, and need not be a working process.", "equation": "O–Zr(NMe₂)₃* + H₂O → O–Zr(NMe₂)₂(OH)* + HNMe₂", "notation": "A star marks what is bound to the surface. The atoms before a grafted atom count the surface's hydrogens that its ligands have taken, and it may be bonded to more. NMe₂ is dimethylamido.", "surface": "hydroxylated monoclinic ZrO₂(-111), with 4.5 bridging OH per nm², carrying the product of O–H* + Zr(NMe₂)₄ → O–Zr(NMe₂)₃* + HNMe₂. Its Zr atom is bonded to two O of the face's own", "molecules": ["Zr(NMe₂)₄, tetrakis(dimethylamido)zirconium (TDMAZ)", "H₂O, water", "HNMe₂, dimethylamine"], "series": [{"series": "on several surfaces: first Zr(NMe₂)₄ binds at X–H and loses NMe₂ as HNMe₂; and in this step H₂O replaces the grafted group's NMe₂ with OH, releasing HNMe₂", "what_changes": "the surface", "here": "hydroxylated monoclinic ZrO₂(-111), with 4.5 bridging OH per nm²"}, {"series": "on hydroxylated monoclinic ZrO₂(-111), with 4.5 bridging OH per nm²: first ZrL₄ binds at O–H and loses L as HL; and in this step H₂O replaces the grafted group's L with OH, releasing HL", "what_changes": "the ligand L", "here": "NMe₂"}, {"series": "on hydroxylated monoclinic ZrO₂(-111), with 4.5 bridging OH per nm²: first a precursor of Zr binds at O–H and loses NMe₂ as HNMe₂; and in this step H₂O replaces the grafted group's NMe₂ with OH, releasing HNMe₂", "what_changes": "the rest of the precursor", "here": "Zr(NMe₂)₄"}, {"series": "on hydroxylated monoclinic ZrO₂(-111), with 4.5 bridging OH per nm²: H₂O replaces one NMe₂ of grafted Zr(NMe₂)₄", "what_changes": "the number of ligands lost to the surface before", "here": 1}], "method": {"slab": "The slab was cut from the bulk crystal, with 3 trilayers, of which the lowest is held. Water was split on it, at places that were sought with the learned potential PET-MAD and ranked in r²SCAN+rVV10. Its back has the same ending, which is held too. The cell has r²SCAN+rVV10's own lattice constants. Every OH bridges two Zr, whereas half of those on the like face of HfO₂ are terminal, so the two differ in their sites as well as their cation. For this record DFT relaxed all but the 45 held atoms of the slab's 153 (Zr₃₇C₆H₂₉N₃O₇₈), in a periodic cell of 11.97 by 12.18 Å at 114° (1.33 nm²) that is 30 Å high.", "dft": "Plane-wave PAW DFT in our DFT code, with a cutoff of 540 eV (around which the plane waves fade out), the Γ point alone, Gaussian smearing of 0.01 eV and a dipole correction. Each gas is one molecule in a box, at the same cutoff. Structures were converged on r²SCAN+rVV10's own forces, to 0.03 eV/Å unless a doubt says otherwise, by our optimiser, in which a learned potential only chooses the next point. Each energy is then a single point with a search for lower electronic states, magnetic ones included. The values in HSE06-D3(BJ), rev-vdW-DF2, RPBE and ωB97M-V are such single points on r²SCAN+rVV10's structures, and not those methods' own minima or saddles. RPBE has no dispersion term, so can put a state that dispersion binds, as it does a large adsorbed molecule, far too high.", "search": "Paths were searched with the potential PET-MAD (PET-MAD-S 1.6, learned from r²SCAN without spin), with D3(BJ) added. From 6 choices of reacting atoms it relaxed 194 poses with the bonds half made, tried to climb from 32 of them to saddles, and drove the bonds from 20 other starts, and found 33 paths, repeats included. The choices were of these sorts: at the grafted Zr, with the molecule's hydrogen going straight to the NMe₂; at the grafted Zr, with the molecule's proton passed on by an OH bonded to two Zr. A second learned potential made 152 further searches for saddles and relaxed 200 poses of the adsorbed gas. 4 of the lowest paths were then tried in DFT. The record gives one that runs downhill from the gas if there is one, and otherwise the lowest, preferring those without side reactions. Each saddle has a negative curvature in DFT, and was followed down on both sides. A lower path, or another reaction altogether, may exist. Any barrier between the gas and the path's start wasn't searched for in DFT.", "zero_point_terms": "They are harmonic, from the vibrations of 13 atoms at and around the reacting bonds, with all the others held. Each is for r²SCAN+rVV10's own states, and needn't suit a method whose value is between others.", "warnings": "The optimiser's points go through the program's interface for dynamics, which can warn of a trajectory's energy whenever the search jumps to an unrelated structure. A real change of electronic state at a given structure shows against its single point, and is then listed as a doubt."}, "known_errors": ["This sort of step missed our check against measurements. Against 4 measured apparent activation energies, of silanes with silica's OH and of water with Al–CH₃, with zero-point terms added, r²SCAN+rVV10 was off by 0.27 eV on average (31% of their mean size), and too low in 2. On the same structures the error was 0.26 eV (30%) in HSE06-D3(BJ), 0.28 eV (33%) in rev-vdW-DF2, 0.48 eV (56%) in RPBE. Of 5 differences over 0.3 eV between those cases, r²SCAN+rVV10 had the right sign in 3, and was off by 0.45 eV (55%) on average. One reference was measured in supercritical CO₂, and one is our slope through two measured rates. No barrier of a metal precursor, or on a nitride, was checked. As a rough test of energies, one molecule's ligand exchanges in r²SCAN+rVV10 released this share of a whole cycle's measured heat, which includes the film's condensation: 72% for Al₂O₃.", "In 97 random steps of this kind, searched with one potential, a second search with twice the tries found a path more than 0.1 eV lower, or one with no barrier, in 16, where barriers averaged 0.9 eV. Three slower ones hadn't ended, and neither search can find a mechanism that wasn't among its routes.", "On our structures, mostly of non-metals, VASP's single points repeated 133 of r²SCAN+rVV10's barriers to 0.008 eV on average (1% of their mean size), and 159 reaction energies to 0.012 eV (1%). A finer k-mesh moved such values by under 0.01 eV on average (under 1%), and by 0.17 eV at most.", "Energies are electronic ones, extrapolated to no smearing, with no zero-point, thermal or entropy terms and no spin–orbit coupling. They hold for this slab and coverage, and the slab's size wasn't varied for this case."], "doubts": ["Some of these results are doubtful; see the notes after them."], "reacting_bonds": {"site_and_mechanism": "at the grafted Zr, with the molecule's hydrogen going straight to the NMe₂", "bonds_to_form": ["H155–N128", "Zr126–O154"], "bonds_to_break": ["O154–H155"], "bonds_free_to_break_or_stay": ["Zr126–N128"]}, "outcome": "One saddle was found on the path.", "values": [{"quantity": "barrier", "definition": "The energy of the saddle less that of the adsorbed complex. The path itself starts 1.10 eV above the latter, and no barrier between those two was calculated.", "eV": {"r²SCAN+rVV10": 1.21, "HSE06-D3(BJ)": 1.28, "rev-vdW-DF2": 1.16, "RPBE": 1.07, "ωB97M-V": 1.33}, "agreement": "The slab's 4 methods with dispersion span 0.17 eV, or 14% of r²SCAN+rVV10's value.", "zero_point_term_to_add_eV": {"r²SCAN+rVV10": -0.1}}, {"quantity": "saddle's energy from the gas", "definition": "The energy of the saddle less that of the reactants apart. It's negative where the saddle lies below the gas's level.", "eV": {"r²SCAN+rVV10": -0.03, "HSE06-D3(BJ)": 0.1, "rev-vdW-DF2": 0.06, "RPBE": 0.53, "ωB97M-V": 0.08}, "agreement": "The slab's 4 methods with dispersion lie on both sides of zero, and span 0.13 eV.", "zero_point_term_to_add_eV": {"r²SCAN+rVV10": 0.03}}, {"quantity": "reverse barrier", "definition": "The energy of the saddle less that of the path's end.", "eV": {"r²SCAN+rVV10": 0.94, "HSE06-D3(BJ)": 0.91, "rev-vdW-DF2": 0.87, "RPBE": 0.8, "ωB97M-V": 1.08}, "agreement": "The slab's 4 methods with dispersion span 0.21 eV, or 22% of r²SCAN+rVV10's value.", "zero_point_term_to_add_eV": {"r²SCAN+rVV10": -0.14}}, {"quantity": "adsorption energy", "definition": "The energy of the adsorbed complex less that of the reactants apart. It's negative where the gas binds, before it reacts. Only places near the reacting sites were searched.", "eV": {"r²SCAN+rVV10": -1.24, "HSE06-D3(BJ)": -1.18, "rev-vdW-DF2": -1.1, "RPBE": -0.54, "ωB97M-V": -1.25}, "agreement": "The slab's 4 methods with dispersion agree on the sign, and span 0.15 eV, or 12% of r²SCAN+rVV10's value. RPBE, without dispersion, has the same sign as r²SCAN+rVV10.", "zero_point_term_to_add_eV": {"r²SCAN+rVV10": 0.13}}, {"quantity": "reaction energy", "definition": "The energy of the products apart less that of the reactants apart. It's negative where the step releases energy. The surface after was relaxed from this path's end, and may not be in its lowest form.", "eV": {"r²SCAN+rVV10": -0.71, "HSE06-D3(BJ)": -0.65, "rev-vdW-DF2": -0.68, "RPBE": -0.92, "ωB97M-V": -0.72}, "agreement": "The slab's 4 methods with dispersion agree on the sign, and span 0.07 eV, or 10% of r²SCAN+rVV10's value. RPBE, without dispersion, has the same sign as r²SCAN+rVV10.", "zero_point_term_to_add_eV": {"r²SCAN+rVV10": 0.06}}, {"quantity": "reaction energy to the lowest product found", "definition": "The same equation's energy, to the lowest product of a separate search over sites and conformers, which a learned potential proposed and DFT relaxed. No path to that product was calculated. This case's series take this value. Its route or site, before it relaxed: at the grafted Zr, with the molecule's proton passed on by an OH bonded to two Zr. In it Zr103 is bonded to O82, O111, O114, O86, O107, O154 and O117; O117 is bonded to H155, Zr91 and Zr103; Zr126 is bonded to O119, N128, O154, N146, O107 and C147; O154 is bonded to H156, Zr126 and Zr103; H155 is bonded to O117.", "eV": {"r²SCAN+rVV10": -0.83, "HSE06-D3(BJ)": -0.75, "rev-vdW-DF2": -0.81, "RPBE": -1.41, "ωB97M-V": -0.81}, "agreement": "The slab's 4 methods with dispersion agree on the sign, and span 0.08 eV, or 10% of r²SCAN+rVV10's value. RPBE, without dispersion, has the same sign as r²SCAN+rVV10."}, {"quantity": "reaction energy before anything leaves", "definition": "The energy of the path's end less that of the reactants apart.", "eV": {"r²SCAN+rVV10": -0.97, "HSE06-D3(BJ)": -0.81, "rev-vdW-DF2": -0.81, "RPBE": -0.27, "ωB97M-V": -1.0}, "agreement": "The slab's 4 methods with dispersion agree on the sign, and span 0.19 eV, or 20% of r²SCAN+rVV10's value. RPBE, without dispersion, has the same sign as r²SCAN+rVV10.", "zero_point_term_to_add_eV": {"r²SCAN+rVV10": 0.17}}, {"quantity": "desorption energy of what leaves", "definition": "The energy of the products apart less that of the path's end. It includes the surface's relaxation afterwards, and no barrier to it was searched for.", "eV": {"r²SCAN+rVV10": 0.26, "HSE06-D3(BJ)": 0.16, "rev-vdW-DF2": 0.13, "RPBE": -0.64, "ωB97M-V": 0.27}, "agreement": "The slab's 4 methods with dispersion agree on the sign, and span 0.14 eV, or 54% of r²SCAN+rVV10's value. RPBE, without dispersion, has the opposite sign to r²SCAN+rVV10.", "zero_point_term_to_add_eV": {"r²SCAN+rVV10": -0.11}}], "rate_constants": {"about": "log₁₀ of rates in s⁻¹ over one saddle at one site, by harmonic transition-state theory. Each takes its method's energies, and r²SCAN+rVV10's quantum vibrations of the atoms that the zero-point terms cover, with those under 50 cm⁻¹ raised to that. The spread is that of the methods with dispersion. It isn't the whole error, since tunnelling, other paths, anharmonic motion and the other atoms' entropy are left out. None is given where a barrier is too low for the theory, or from a molecule that the method binds by under 3kT. They haven't been checked against measurements, and aren't rates of growth or etching.", "tables": [{"of": "From the gas over the saddle. It's for a free site and an ideal gas at 1 Torr, and holds while adsorbed molecules mostly desorb again. None is given where they would mostly fill the site.", "rates": [{"celsius": 200, "log10_per_second": {"r²SCAN+rVV10": null, "HSE06-D3(BJ)": null, "rev-vdW-DF2": 0.8, "RPBE": -4.1, "ωB97M-V": null}}, {"celsius": 300, "log10_per_second": {"r²SCAN+rVV10": 1.8, "HSE06-D3(BJ)": 0.6, "rev-vdW-DF2": 1.0, "RPBE": -3.1, "ωB97M-V": 0.8}, "spread_in_decades": 1.2}, {"celsius": 400, "log10_per_second": {"r²SCAN+rVV10": 1.8, "HSE06-D3(BJ)": 0.8, "rev-vdW-DF2": 1.1, "RPBE": -2.4, "ωB97M-V": 0.9}, "spread_in_decades": 1.0}]}, {"of": "From the adsorbed complex over the saddle. The molecule can desorb instead, so this doesn't rank gases by how readily they react.", "rates": [{"celsius": 100, "log10_per_second": {"r²SCAN+rVV10": -2.8, "HSE06-D3(BJ)": -3.6, "rev-vdW-DF2": -2.1, "RPBE": -0.8, "ωB97M-V": -4.4}, "spread_in_decades": 2.3}, {"celsius": 200, "log10_per_second": {"r²SCAN+rVV10": 0.4, "HSE06-D3(BJ)": -0.2, "rev-vdW-DF2": 1.0, "RPBE": 2.0, "ωB97M-V": -0.8}, "spread_in_decades": 1.8}, {"celsius": 300, "log10_per_second": {"r²SCAN+rVV10": 2.5, "HSE06-D3(BJ)": 2.0, "rev-vdW-DF2": 3.0, "RPBE": 3.8, "ωB97M-V": 1.5}, "spread_in_decades": 1.5}, {"celsius": 400, "log10_per_second": {"r²SCAN+rVV10": 4.0, "HSE06-D3(BJ)": 3.5, "rev-vdW-DF2": 4.4, "RPBE": 5.1, "ωB97M-V": 3.1}, "spread_in_decades": 1.3}]}, {"of": "Backwards from the path's end over the saddle. The molecule can desorb instead, so this doesn't rank gases by how readily they react.", "rates": [{"celsius": 100, "log10_per_second": {"r²SCAN+rVV10": 1.8, "HSE06-D3(BJ)": null, "rev-vdW-DF2": null, "RPBE": null, "ωB97M-V": -0.1}}, {"celsius": 200, "log10_per_second": {"r²SCAN+rVV10": 4.1, "HSE06-D3(BJ)": null, "rev-vdW-DF2": null, "RPBE": null, "ωB97M-V": 2.6}}, {"celsius": 300, "log10_per_second": {"r²SCAN+rVV10": null, "HSE06-D3(BJ)": null, "rev-vdW-DF2": null, "RPBE": null, "ωB97M-V": 4.4}}]}]}, "states": {"about": "All of these are r²SCAN+rVV10's, unless a key names another method. An atom's number is its place in the cell, and a bonded neighbour is any atom within about 1.3 times the sum of the covalent radii, which at a saddle can be a mere contact. Energies count from the surface before the step, with any arriving gas far away. An imaginary wavenumber is from DFT's curvature along a direction that the optimiser's model gave, so its size is a lower limit. Stiff vibrations are the harmonic ones above 1300 cm⁻¹, of the atoms around the reacting bonds alone. A slab's gap and edges are those of the whole thin slab at its k-points, surface states and underside included, so they aren't the material's own. Where a molecule has no bound empty level, its LUMO is a state of its box. The dipole is the whole cell's, and is positive where its positive end is on top.", "in_order": [{"state": "the surface before the step", "is": "a minimum", "lengths_Å": {"Zr126–N128": 2.09}, "bonded_neighbours_Å": {"Zr126": "O119 1.91, O107 2.20, N128 2.09, N146 2.19, N137 2.21, C147 2.86, C136 2.89", "N128": "C129 1.44, C127 1.45, Zr126 2.09"}, "bader_charges_e": {"Zr126": 2.45, "N128": -1.24}, "gap_eV": {"r²SCAN+rVV10": 3.15, "HSE06-D3(BJ)": 4.14}, "band_edges_from_the_vacuum_eV": {"r²SCAN+rVV10": {"highest_filled": -4.98, "lowest_empty": -1.83}, "HSE06-D3(BJ)": {"highest_filled": -5.58, "lowest_empty": -1.44}}, "dipole_e_Å": 0.21}, {"state": "the arriving gas", "is": "a molecule of H₂O", "lengths_Å": {"O154–H155": 0.96}, "stiff_vibrations_per_cm": [1642, 3811, 3913], "bonded_neighbours_Å": {"O154": "H155 0.96, H156 0.96", "H155": "O154 0.96"}, "bader_charges_e": {"O154": -1.13, "H155": 0.57}, "homo_lumo_gap_eV": {"r²SCAN+rVV10": 7.22, "HSE06-D3(BJ)": 7.97}}, {"state": "the adsorbed complex", "is": "a minimum off the path, the lowest that was found with the gas whole, which may lie at another site", "energy_eV": -1.24, "lengths_Å": {"O154–H155": 0.99, "O154–Zr101": 2.36, "H155–O119": 1.79}, "bonded_neighbours_Å": {"Zr101": "O80 2.04, O106 2.06, O112 2.09, O95 2.14, O110 2.16, O90 2.28, O154 2.36", "O119": "Zr126 1.93, Zr97 2.12", "O154": "H156 0.97, H155 0.99, Zr101 2.36", "H155": "O154 0.99"}, "bader_charges_e": {"Zr101": 2.68, "O119": -1.28, "O154": -1.24, "H155": 0.63, "sum over the atoms from the gas": 0.01}, "gap_eV": {"r²SCAN+rVV10": 3.23, "HSE06-D3(BJ)": 4.22}, "dipole_e_Å": 0.27, "other_bonds_since_the_reactants": "Zr101–O154 formed"}, {"state": "the path's start", "is": "a minimum", "energy_eV": -0.14, "lengths_Å": {"H155–N128": 2.85, "Zr126–O154": 2.56, "O154–H155": 0.96, "Zr126–N128": 2.11}}, {"state": "the saddle", "is": "a saddle", "energy_eV": -0.03, "lengths_Å": {"H155–N128": 1.43, "Zr126–O154": 2.36, "O154–H155": 1.1, "Zr126–N128": 2.28}, "angles_deg": {"O154–H155–N128": 150, "Zr126–N128–H155": 72, "H155–O154–Zr126": 73, "N128–Zr126–O154": 64}, "imaginary_wavenumber_per_cm": 353, "bonded_neighbours_Å": {"Zr126": "O119 1.91, O107 2.18, O154 2.36, N137 2.25, N146 2.26, N128 2.28, H155 2.30", "N128": "C129 1.45, C127 1.46, Zr126 2.28", "O154": "H156 0.96, H155 1.10, Zr126 2.36", "H155": "O154 1.10, Zr126 2.30"}, "bader_charges_e": {"Zr126": 2.5, "N128": -1.24, "O154": -1.23, "H155": 0.58}, "gap_eV": {"r²SCAN+rVV10": 3.14, "HSE06-D3(BJ)": 4.19}, "dipole_e_Å": 0.21}, {"state": "the path's end", "is": "a minimum", "energy_eV": -0.97, "lengths_Å": {"H155–N128": 1.02, "Zr126–O154": 2.01, "O154–H155": 2.58, "Zr126–N128": 2.66}, "bonded_neighbours_Å": {"Zr126": "O119 1.99, O154 2.01, O107 2.20, N146 2.18, N137 2.23, N128 2.66, C136 2.86", "N128": "H155 1.02, C129 1.47, C127 1.47, Zr126 2.66", "O154": "H156 0.96, Zr126 2.01", "H155": "N128 1.02"}, "bader_charges_e": {"Zr126": 2.54, "N128": -1.06, "O154": -1.23, "H155": 0.36}, "gap_eV": {"r²SCAN+rVV10": 3.81, "HSE06-D3(BJ)": 4.85}, "dipole_e_Å": 0.38}, {"state": "the surface after the step", "is": "a minimum", "lengths_Å": {"Zr126–O154": 1.96}, "stiff_vibrations_per_cm": [3953], "bonded_neighbours_Å": {"Zr126": "O119 1.92, O154 1.96, O107 2.17, N146 2.17, N137 2.20, C147 2.86, C136 2.89", "O154": "H156 0.95, Zr126 1.96"}, "bader_charges_e": {"Zr126": 2.52, "O154": -1.27}, "gap_eV": {"r²SCAN+rVV10": 3.81, "HSE06-D3(BJ)": 4.85}, "band_edges_from_the_vacuum_eV": {"r²SCAN+rVV10": {"highest_filled": -5.59, "lowest_empty": -1.78}, "HSE06-D3(BJ)": {"highest_filled": -6.23, "lowest_empty": -1.38}}, "dipole_e_Å": 0.25}, {"state": "the leaving gas", "is": "a molecule of C₂H₇N", "lengths_Å": {"H155–N128": 1.01}, "bonded_neighbours_Å": {"N128": "H155 1.01, C129 1.45, C127 1.45", "H155": "N128 1.01"}, "bader_charges_e": {"N128": -1.03, "H155": 0.34}, "homo_lumo_gap_eV": {"r²SCAN+rVV10": 5.15, "HSE06-D3(BJ)": 5.6}}]}, "structures": {"about": "Positions in Å of the reacting groups and the atoms that hold them, with the vacuum along +z. The slab is periodic in its plane, so two bonded atoms may be printed a cell apart. The minima and saddles are r²SCAN+rVV10's.", "the path's start": "O107 9.81 1.72 15.18; O119 7.51 1.39 16.36; Zr126 9.19 1.67 17.30; C127 7.87 0.74 19.81; N128 9.15 1.26 19.36; C129 10.10 1.17 20.44; H130 7.95 -0.28 20.20; H131 7.43 1.36 20.61; H132 7.14 0.70 18.98; H133 9.78 1.76 21.32; H134 11.08 1.54 20.14; H135 10.23 0.13 20.80; C136 9.63 4.86 17.74; N137 10.28 3.64 17.24; N146 10.21 -0.30 16.97; O154 7.33 3.26 18.08; H155 7.09 3.19 19.00; H156 6.72 2.70 17.57", "the saddle": "O107 9.80 1.71 15.20; O119 7.50 1.43 16.37; Zr126 9.16 1.64 17.28; C127 7.77 0.01 19.73; N128 8.89 0.90 19.42; C129 9.88 0.83 20.48; H130 8.08 -1.03 19.84; H131 7.27 0.31 20.66; H132 7.02 0.05 18.92; H133 9.45 1.10 21.45; H134 10.71 1.52 20.29; H135 10.31 -0.18 20.59; C136 9.56 4.82 17.71; N137 10.26 3.60 17.25; N146 10.24 -0.33 16.96; O154 7.77 2.94 18.66; H155 8.15 2.13 19.29; H156 6.86 2.76 18.41", "the path's end": "O107 9.88 1.66 15.13; O119 7.64 1.48 16.38; Zr126 9.41 1.57 17.28; C127 10.67 0.92 20.58; N128 11.01 1.72 19.40; C129 12.47 1.91 19.34; H130 11.08 -0.09 20.46; H131 11.10 1.34 21.50; H132 9.59 0.86 20.67; H133 12.84 2.53 20.16; H134 12.76 2.36 18.39; H135 12.96 0.93 19.40; C136 8.78 4.35 17.51; N137 10.06 3.70 17.16; N146 10.24 -0.42 17.04; O154 8.32 1.56 18.98; H155 10.59 2.64 19.55; H156 7.37 1.57 18.88"}, "notes_on_the_results": {"doubts": ["The path's start lies 1.10 eV above the adsorbed complex. No path up to it was converged, so a higher saddle may lie there. Or a much easier way may start from that complex.", "In the adsorbed complex, from which the barrier counts, the gas is bonded to Zr101 and not to the reacting site. It binds there by 1.24 eV in r²SCAN+rVV10, so much of that value may be its release, and not the reaction's own barrier."]}, "run_times": ["search for the lowest product with the learned potential PET-MAD and D3(BJ), 2 runs (156 to 163 atoms): 872 to 948 s each on 16 vCPUs (AMD EPYC).", "first guesses at the step's saddles with the learned potential PET-MAD and D3(BJ), 2 runs (156 to 163 atoms): 589 to 790 s each on 16 vCPUs (AMD EPYC).", "relaxations with a learned potential, and not DFT, 3 runs (146 to 156 atoms): 24 to 68 s each on one shared H100.", "checks of the proposed structures with the learned potential PET-MAD and D3(BJ), 3 runs (156 to 163 atoms): 56 to 364 s each on 8 vCPUs (AMD EPYC, Intel Xeon).", "r²SCAN+rVV10 relaxation in our DFT code, with the learned potential PET-MAD choosing the steps, 13 runs (126 to 156 atoms): 38 to 138 s each on 16 vCPUs (AMD EPYC).", "r²SCAN+rVV10 single point in our DFT code, with a search for lower electronic states, 16 runs (126 to 156 atoms): 76 to 190 s each on 16 vCPUs (AMD EPYC).", "r²SCAN+rVV10 relaxation of a molecule in our DFT code, with the learned potential PET-MAD choosing the steps (37 atoms): 56 s on 16 vCPUs (AMD EPYC).", "r²SCAN+rVV10 single point of a molecule in our DFT code, with a search for lower electronic states (37 atoms): 48 s on 16 vCPUs (AMD EPYC).", "search for the step's paths with the learned potential PET-MAD and D3(BJ) (156 atoms): 9,778 s on 16 vCPUs (AMD EPYC).", "searches for saddles and their ends with a learned potential, and not DFT, 3 runs (156 atoms): 25 to 833 s each on one shared H100.", "turning groups about their bonds, with no energies: 3 s on 4 vCPUs (AMD EPYC).", "r²SCAN+rVV10 relaxation of a molecule in our DFT code, with the learned potential PET-MAD choosing the steps, 3 runs (3 to 10 atoms): 12 to 37 s each on 8 vCPUs (AMD EPYC).", "r²SCAN+rVV10 single point of a molecule in our DFT code, with a search for lower electronic states, 3 runs (3 to 10 atoms): 15 to 31 s each on 8 vCPUs (AMD EPYC, Intel Xeon).", "r²SCAN+rVV10 search for saddles and their ends in our DFT code, with the learned potential PET-MAD choosing the steps (156 atoms): 1,126 s on 16 vCPUs (AMD EPYC).", "rev-vdW-DF2 single point in our DFT code, with a search for lower electronic states, 2 runs (146 to 153 atoms): 78 to 86 s each on 16 vCPUs (AMD EPYC).", "RPBE single point in our DFT code, with a search for lower electronic states, 2 runs (146 to 153 atoms): 64 s each on 16 vCPUs (AMD EPYC).", "HSE06-D3(BJ) single point in our DFT code, with a search for lower electronic states, 2 runs (146 to 153 atoms): 22 s each on one H200.", "ωB97M-V single point in our DFT code, with a search for lower electronic states, 2 runs (146 to 153 atoms): 43 to 49 s each on one H200.", "rev-vdW-DF2 single point of a molecule in our DFT code, with a search for lower electronic states, 2 runs (3 to 10 atoms): 11 to 26 s each on 8 vCPUs (AMD EPYC).", "RPBE single point of a molecule in our DFT code, with a search for lower electronic states, 2 runs (3 to 10 atoms): 6 to 16 s each on 8 vCPUs (AMD EPYC).", "HSE06-D3(BJ) single point of a molecule in our DFT code, with a search for lower electronic states, 2 runs (3 to 10 atoms): 12 to 31 s each on 8 vCPUs (AMD EPYC).", "ωB97M-V single point of a molecule in our DFT code, with a search for lower electronic states, 2 runs (3 to 10 atoms): 34 to 71 s each on 8 vCPUs (AMD EPYC).", "rev-vdW-DF2 single points on 4 structures in our DFT code, with a search for lower electronic states (156 atoms): 188 s on 16 vCPUs (AMD EPYC).", "RPBE single points on 4 structures in our DFT code, with a search for lower electronic states (156 atoms): 235 s on 16 vCPUs (AMD EPYC).", "HSE06-D3(BJ) single points on 4 structures in our DFT code, with a search for lower electronic states (156 atoms): 82 s on one H200.", "ωB97M-V single points on 4 structures in our DFT code, with a search for lower electronic states (156 atoms): 172 s on one H200.", "r²SCAN+rVV10 force constants by finite differences in our DFT code, 5 runs (146 to 156 atoms): 249 to 1,447 s each on 16 vCPUs (AMD EPYC, Intel Xeon).", "r²SCAN+rVV10 force constants by finite differences in our DFT code, 2 runs (3 to 10 atoms): 35 to 254 s each on 8 vCPUs (AMD EPYC, Intel Xeon)."]}